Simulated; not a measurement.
{"formula": "MgO2", "space_group": "Pa-3", "property": "barrier to an ion's migration", "of": {"ion": "Mg", "charge": 2, "mechanism": "interstitial", "path": "the easiest"}, "method": {"name": "r²SCAN in a supercell, on paths from nudged elastic bands in the learned potential PET-OMat", "program": "The DFT code, with UPET 0.3.1 and ASE 3.30 for the paths", "known_error": "For insulators' own interstitials we have compared only four barriers with measurements, and plain r²SCAN was 0.2 to 0.4 eV too low for F in three fluorites, and 0.06 for Ag in AgBr."}, "notes": ["Within one search, any second potential only recalculates the energies, with no atom moved, and its figures aren't given here.", "The remaining notes are on the crystal's structure and ground state.", "The gap in r²SCAN is typically 20 to 30% too narrow, by our tests."], "values": {"barrier_eV": null}, "structure": {"cell": {"a": 4.834}, "sites": [["Mg", "4a", 0, 0, 0], ["O", "8c", 0.4112, 0.4112, 0.4112]], "relaxed_in": "r²SCAN", "starting_structure": "a calculated one from the Materials Project"}, "ground_state": {"method": "r²SCAN", "program": "dft", "energy_above_hull_meV_per_atom": 121, "magnetic_order": "none"}, "notes_on_the_results": {"notes": ["No barrier is given, since with the charge of Mg as a simple ion, the interstitial's supercell has an empty level that is no higher than the top of the crystal's valence band, so the interstitial wouldn't keep that charge in r²SCAN.", "The search ran in the learned potential PET-OMat, in a supercell of 48 atoms that repeats every 8.4 Å, with the crystal's lattice held. The interstitial is made by adding Mg²⁺, against a uniform background charge.", "As the potential relaxes it in this supercell, without DFT, the interstitial is a pair of Mg atoms 2.53 Å apart that share one Mg site.", "Energies are counted from the interstitial's lowest form, and the potential's values, in the same supercell, are in brackets. Those values, all of the potential's other figures below and the lengths of the hops come from structures that the potential relaxed and DFT didn't. The hop calculated in r²SCAN is one in which 3 atoms move together, by 1.68, 1.13 and 1.13 Å, with its saddle at −1.35 eV (1.17).", "DFT's steps broke off before they had settled the saddle at −1.35 eV, so that energy is only the last step's, and is no result. The potential's own energies, on structures that it relaxed and DFT didn't, give 1.17 eV in this supercell. Taken as they stand, DFT's give a path in the (1 1 −1) plane at 1.35 eV above the saddle that has sunk lowest. That figure comes from a run that broke down, so it is no result."]}, "run_times": {"this_property": ["The learned potential PET-MAD, relaxations and nudged elastic bands for an interstitial's hops, then single points of the smaller cell in PET-OMat (49 atoms, at least 2 paths, minima and saddles relaxed again with 193 atoms): 5.5 min on 16 vCPUs (AMD EPYC).", "The learned potential PET-OMat, relaxations and nudged elastic bands for an interstitial's hops, then single points of the smaller cell in PET-MAD (49 atoms, at least 4 paths, minima and saddles relaxed again with 193 atoms): 68 min on 16 vCPUs (AMD EPYC).", "The learned potential PET-OMat, finite-difference Hessian to precondition DFT's steps, 2 runs (49 atoms): 35 s each on 4 vCPUs (AMD EPYC).", "r²SCAN single point, 15 runs (49 atoms, 1 k-point, charged cell): 8 to 12 s each on 4 vCPUs (AMD EPYC), summing to 2.3 min.", "Together these used 20 vCPU-hours."]}}